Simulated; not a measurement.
{"formula": "YSb", "space_group": "Fm-3m", "property": "relaxed structure and ground state", "method": {"name": "BEEF-vdW", "program": "VASP 6.6.1", "in_general": "The crystal is relaxed with density functional theory in VASP, a plane-wave PAW code, using BEEF-vdW, a nonlocal van der Waals functional that was trained on molecules, solids and surfaces, with spin. DFT starts from a learned potential's guess (PET-MAD or PET-OMat) where that lies near the starting structure, and from the starting structure too where the guess goes far. A few collinear magnetic orders are tried wherever a moment survives, and the relaxation keeps the starting symmetry unless such an order lowers it. All this is at 0 K, for perfectly ordered crystals, without zero-point energy, spin–orbit coupling or a Hubbard U. VASP gives the energies, forces and stresses, and our own optimiser moves the atoms and the cell, with the stress corrected for the finite cutoff."}, "structure": {"cell": {"a": 6.232}, "sites": [["Y", "4a", 0, 0, 0], ["Sb", "4b", 0.5, 0.5, 0.5]], "relaxed_in": "BEEF-vdW", "starting_structure": "a measured one from the Crystallography Open Database", "before_relaxation": {"space_group": "Fm-3m", "cell": {"a": 6.164}, "sites": [["Y", "4a", 0, 0, 0], ["Sb", "4b", 0.5, 0.5, 0.5]]}}, "values": {"volume_Å3_per_atom": 30.25, "density_g_per_cm3": 5.78, "formation_energy_eV_per_atom": -1.139, "band_gap_eV": 0.0, "magnetic_order": "none"}, "measured": ["Measured at an unlisted temperature: a = 6.164 Å (Schmidt and McMasters, Journal of the Less-Common Metals 21, 415, 1970; COD 1539216). The relaxed volume is 3.4% larger."], "notes_on_the_results": {"notes": ["Relaxed YSb: space group Fm-3m, 2 atoms in the primitive cell, 30.25 Å³ per atom, 5.78 g/cm³", "Neighbours: Y has 6 Sb at 3.12 Å [octahedron]. Sb has 6 Y at 3.12 Å [octahedron].", "Formation energy: −1.139 eV per atom, from hcp Y (space group P6_3/mmc) and rhombohedral Sb (space group R-3m).", "Magnetism: no moments. No lower state came from starting with parallel spins.", "Band gap (BEEF-vdW): none, so it is a metal. Its electrons could fill whole bands, but these overlap the next by at least 0.99 eV. The density of states at the Fermi level, averaged over about 0.1 eV, is 0.13 per eV per atom."]}, "run_times": {"this_calculation": ["VASP, BEEF-vdW single point, 3 runs (2 atoms, light settings): from 19 s (9×9×9 k-mesh) to 23 s (4×4×4 k-mesh, spin-polarised) on 16 vCPUs, summing to 64 s.", "The learned potential PET-OMat, finite-difference Hessian to precondition DFT's relaxation, 2 runs (2 atoms): 9 to 10 s each on 4 vCPUs (AMD EPYC).", "VASP, BEEF-vdW relaxation, 2 runs (2 atoms, 3 steps): 41 s (9×9×9 k-mesh) and 65 s (12×12×12 k-mesh) on 16 vCPUs.", "VASP, BEEF-vdW single point with band energies (2 atoms, 9×9×9 k-mesh, bands at 72 k-points): 24 s on 16 vCPUs (Intel Xeon).", "Together these used 53 vCPU-minutes."]}}